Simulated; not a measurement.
{"formula": "Pd5ZnS", "space_group": "P4/mmm", "property": "electron–phonon coupling and superconductivity", "method": {"name": "Harmonic phonons and their coupling to the electrons by linear response in r²SCAN, without spin–orbit coupling, and then the isotropic Eliashberg equations, with an assumed μ* of 0.13, the conventional value (arXiv:cond-mat/9604124), which we take at the phonons' root mean square energy", "program": "dft", "known_error": "In our tests on 39 superconductors it gave 0.3 to 5.5 times the measured transition temperature, and typically 1.3 times, on 20 its λ was typically 1.5 times the value inferred from experiment, and a few metals that hardly superconduct, or don't, got transitions of up to 12 K."}, "notes": ["The mesh of phonons stands for a supercell 12 Å wide. The electrons' smearing of 0.4 eV, with which the phonons were calculated, can hide a weak charge-density wave. For the sums over the Fermi surface, the phonons and their coupling were interpolated onto a much denser mesh.", "A transition temperature of zero means that none was found down to 0.1 K."], "caution": "Some of these results are doubtful; see the notes after them.", "structure": {"cell": {"a": 3.913, "c": 6.812}, "sites": [["Pd", "1a", 0, 0, 0], ["Pd", "4i", 0, 0.5, 0.2846], ["Zn", "1c", 0.5, 0.5, 0], ["S", "1b", 0, 0, 0.5]], "relaxed_in": "r²SCAN", "starting_structure": "a calculated one, made by putting other elements into a structure from the Materials Project or the Crystallography Open Database and relaxing it with the learned potential PET-OMat"}, "values": {"electron_phonon_coupling_lambda": 0.31, "lambda_by_the_element_that_moves": {"Pd": 0.24, "Zn": 0.03, "S": 0.04}, "three_lowest_branches_share_of_lambda_percent": 41, "most_strongly_coupled_share_of_the_zone_that_gives_half_of_lambda_percent": 34, "superconducting_temperature_K": 0.0, "superconducting_temperature_at_other_mu_star_K": {"0.10": 0, "0.16": 0}, "superconducting_temperature_anisotropic_K": 0.0, "sommerfeld_coefficient_with_phonon_enhancement_mJ_per_K2_per_mol_of_formula_units": 7.1, "states_of_both_spins_at_fermi_level_per_eV_per_atom": 0.33, "plasma_energy_eV": 2.9, "root_mean_square_fermi_speed_1e6_m_per_s": 0.38, "coupling_weighted_logarithmic_mean_phonon_energy_meV": 12, "coupling_weighted_root_mean_square_phonon_energy_meV": 17, "lambda_times_mean_square_phonon_energy_meV2": 94, "phonon_energy_below_which_half_of_lambda_lies_meV": 12, "highest_phonon_energy_meV": 36}, "ground_state": {"method": "r²SCAN", "program": "dft", "energy_above_hull_meV_per_atom": 5, "magnetic_order": "none"}, "notes_on_the_results": {"notes": ["The density of states is averaged over much less than 0.1 eV, and a mean over that range differs from it.", "With an eighth of the points on the mesh for the Fermi surface, λ comes out 13% lower. That is usually mostly the coarser mesh's own error, and no error bar. The full mesh's density of states is within 3% of the converged one. The phonons' own mesh wasn't refined. At q = (0.5, 0, 0), q = (0.5, 0, 0.5), q = (0.5, 0.5, 0) and q = (0.5, 0.5, 0.5) in the reciprocal axes of the cell that is given, where a distortion would double the primitive cell, the phonons are merely interpolated, so an instability there could be missed."]}, "run_times": {"this_property": ["r²SCAN single point, 2 runs (7 atoms): 3 s (96 k-points) and 6 s (810 k-points) on 4 vCPUs.", "r²SCAN relaxation (7 atoms, 384 k-points, 5 steps): 23 s on 4 vCPUs (AMD EPYC).", "r²SCAN DFPT electron–phonon coupling with its ground state, Boltzmann resistivity and Eliashberg equations (7 atoms, 486 k-points, 18-point q-mesh, 9,216-point fine k- and q-mesh): 53 min on 60 vCPUs (Intel Xeon).", "Together these used 53 vCPU-hours."]}}